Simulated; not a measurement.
{"formula": "ZrNiPdSn", "space_group": "F-43m", "property": "optical response and colour of a metal", "method": {"name": "r²SCAN", "program": "dft", "known_error": "In our tests on 21 metals, its reflectance near 633 nm missed the measured one by 4 percentage points in the median, but by 19 to 28 in copper, TiN and AuAl₂, and in an earlier test by 38 in VN."}, "notes": ["The spectrum is that of independent particles, without local fields or spin–orbit coupling. The free electrons' damping isn't calculated, but taken as 0.1 eV. The transitions between bands are smeared by 0.1 eV, and their lifetimes, which would smooth peaks and dips, are left out.", "A reflectance is a flat surface's at normal incidence, and the colour is that of its mirror reflection in daylight. They and ε are means over polarisations. The film is free-standing and has that mean ε, and the sunlight is AM1.5G. The sphere is far smaller than the wavelength, and a value for a range is a mean over photon energy. The dip is the lowest clear local minimum from 390 to 750 nm, and its place is only rough.", "The lowest plasmon is taken as the first energy at which ε₁ rises through zero with an ε₂ under 2, or under 5 if that zero is sharp. The strongest peak of energy loss can lie far higher. Over 8 eV ε₁ often grazes zero, so the plasmon can be many eV wide, and another zero could have counted. Its energy hasn't been tested against measurement."], "values": {"unscreened_plasma_energy_of_free_electrons_eV": 3.99, "lowest_plasmon_eV": 14.55, "interband_onset_eV": null, "reflectance_percent": {"450 nm": 42, "550 nm": 45, "633 nm": 45, "650 nm": 45}, "permittivity_at_633_nm": {"ε1": 8.0, "ε2": 16}, "dip_in_reflectance": {"wavelength_nm": 440, "reflectance_percent": 42}, "interband_ε2": {"0.5 eV": 22, "0.75 eV": 21, "1 eV": 25, "1.25 eV": 20, "1.5 eV": 16, "2 eV": 16, "3 eV": 14, "5 eV": 11}, "colour_CIELAB": {"L*": 73, "a*": -1, "b*": 2, "C*": 3}, "sunlight_absorbed_by_an_opaque_piece_percent": 51, "daylight_through_a_10_nm_film_percent": 27, "absorption_of_a_small_sphere_in_water_um2_per_um3": {"400 to 700 nm": 12, "700 to 1350 nm": 6.3}, "mean_interband_ε2_from_800_to_2500_nm": 21}, "structure": {"cell": {"a": 6.445}, "sites": [["Zr", "4a", 0, 0, 0], ["Ni", "4c", 0.25, 0.25, 0.25], ["Pd", "4d", 0.75, 0.75, 0.75], ["Sn", "4b", 0.5, 0.5, 0.5]], "relaxed_in": "r²SCAN", "starting_structure": "a calculated one from the Alexandria database"}, "ground_state": {"method": "r²SCAN", "program": "dft", "energy_above_hull_meV_per_atom": 118, "magnetic_order": "none"}, "notes_on_the_results": {"notes": ["The mean ε₁ first rises through zero at 0.74 eV, but with an ε₂ of 24 that is too damped to count as a plasmon. The lowest zero that is sharp, or has little loss, is the plasmon at 14.55 eV.", "Up to 8 eV, the mean ε₂ of the transitions between bands has local peaks of 25 at 1.0 eV and 19 at 3.7 eV. It is already over 1 at 0.3 eV, the lowest energy that is looked at, so no onset is given. A clear window, in which it stays under 1 just above the plasmon, is looked for only where the plasmon lies under 5 eV.", "The absorption of a small sphere of it in water has no strong, clear peak between 0.5 and 5 eV, but rises to 49 μm² per μm³ by 5 eV. The sphere's plasmon needs ε₁ near −3.5 and a small ε₂."]}, "run_times": {"this_property": ["r²SCAN single point with independent-particle optics (4 atoms, 1,024 k-points, 68 bands, k·p interpolation between the k-points): 46 s on 4 vCPUs (Intel Xeon)."]}}